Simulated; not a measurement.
{"formula": "Hf2MoAg", "space_group": "P4/mmm", "property": "plasma frequency and Fermi velocity", "method": {"name": "r²SCAN", "program": "The DFT code and BoltzTraP2 26.3.1", "known_error": "In our tests on 28 metals, its plasma frequencies missed the measured ones by 13% in the median and were mostly too high, most of all in the magnets Fe and FeSn, at 1.7 and 2.6 times the measured."}, "notes": ["BoltzTraP2 interpolated the bands from 252 irreducible k-points. The sums over the Fermi surface are at 300 K, without spin–orbit coupling. The plasma frequency is Drude's, unscreened. All electrons are taken to have one mean free path λ, which isn't calculated. Correlations that make electrons heavier are left out."], "values": {"plasma_frequency_eV": 4.76, "rms_fermi_velocity_1e5_m_per_s": 4.75, "resistivity_times_mean_free_path_1e-16_ohm_m2": 10.9, "lowest_plasma_frequency_eV": 4.6, "highest_plasma_frequency_eV": 5.05, "resistivity_times_mean_free_path_along_best_axis_1e-16_ohm_m2": 10.2, "resistivity_times_mean_free_path_along_worst_axis_1e-16_ohm_m2": 11.3}, "structure": {"cell": {"a": 3.366, "c": 6.692}, "sites": [["Hf", "2g", 0, 0, 0.2297], ["Mo", "1c", 0.5, 0.5, 0], ["Ag", "1d", 0.5, 0.5, 0.5]], "relaxed_in": "r²SCAN", "starting_structure": "a calculated one from the Alexandria database"}, "ground_state": {"method": "r²SCAN", "program": "dft", "energy_above_hull_meV_per_atom": 33, "magnetic_order": "none"}, "notes_on_the_results": {"notes": ["The plasma frequency is 4.60 eV in the ab plane and 5.05 along c, with a root mean square of 4.76. On their own k-mesh, these sums have 0.73 states per eV and atom at the Fermi level.", "The resistivity times λ is 11.3 × 10⁻¹⁶ Ω m² in the ab plane and 10.2 along c, with a harmonic mean of 10.9."]}, "run_times": {"this_property": ["r²SCAN single point with band energies, 3 runs (4 atoms, 576 k-points): from 10 s (bands at 105 k-points) to 16 s (bands at 320 k-points) on 4 vCPUs (AMD EPYC), summing to 39 s.", "BoltzTraP2, band interpolation and Boltzmann transport, 2 runs (4 atoms, 5 bands): 6 s (105 irreducible k-points) and 7 s (252 irreducible k-points) on 4 vCPUs (AMD EPYC).", "Together these used 3.5 vCPU-minutes."]}}